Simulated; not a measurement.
{"formula": "C9H7N3OS", "space_group": "P-1", "property": "electric field gradients and quadrupole couplings", "method": {"name": "r²SCAN+rVV10", "program": "dft", "known_error": "In our tests on 74 crystals, 83 quadrupole couplings of various elements lay typically 10% from the measured ones, and within 25% four times in five, though small ones can be far off."}, "notes": ["The gradients are for atoms at rest. Vzz is the tensor's principal value of largest size. A coupling is the size of eQVzz/h, for the isotope's tabulated quadrupole moment Q (Stone, IAEA, INDC(NDS)-0833, 2021). A site's number counts its element's sites in the structure's order.", "Our tests had no ²H, and no ¹⁴N in a molecule. Where water or a CH₃, NH₃ or NH₄ group turns, a measured coupling is an average, and can be far smaller.", "The remaining notes are on the crystal's structure and ground state.", "In a crystal of molecules, the gap in r²SCAN+rVV10 was typically 35 to 45% narrower than by G₀W₀ in our tests."], "caution": "Some of these results are doubtful; see the notes after them.", "values": {"sites": {"C1": {"Vzz_1e21_V_per_m2": 3.07, "asymmetry": 0.36}, "C2": {"Vzz_1e21_V_per_m2": 3.14, "asymmetry": 0.58}, "C3": {"Vzz_1e21_V_per_m2": 2.91, "asymmetry": 0.17}, "C4": {"Vzz_1e21_V_per_m2": -2.35, "asymmetry": 0.04}, "C5": {"Vzz_1e21_V_per_m2": 3.39, "asymmetry": 0.19}, "C6": {"Vzz_1e21_V_per_m2": 2.58, "asymmetry": 0.58}, "C7": {"Vzz_1e21_V_per_m2": 2.83, "asymmetry": 0.18}, "C8": {"Vzz_1e21_V_per_m2": 3.51, "asymmetry": 0.12}, "C9": {"Vzz_1e21_V_per_m2": 2.88, "asymmetry": 0.18}, "H1": {"Vzz_1e21_V_per_m2": 2.76, "asymmetry": 0.07, "isotope": "2H", "quadrupole_coupling_size_MHz": 0.191, "highest_NQR_line_MHz": 0.147}, "H2": {"Vzz_1e21_V_per_m2": 2.58, "asymmetry": 0.19, "isotope": "2H", "quadrupole_coupling_size_MHz": 0.178, "highest_NQR_line_MHz": 0.142}, "H3": {"Vzz_1e21_V_per_m2": 2.93, "asymmetry": 0.06, "isotope": "2H", "quadrupole_coupling_size_MHz": 0.203, "highest_NQR_line_MHz": 0.155}, "H4": {"Vzz_1e21_V_per_m2": 2.9, "asymmetry": 0.17, "isotope": "2H", "quadrupole_coupling_size_MHz": 0.2, "highest_NQR_line_MHz": 0.159}, "H5": {"Vzz_1e21_V_per_m2": 2.87, "asymmetry": 0.06, "isotope": "2H", "quadrupole_coupling_size_MHz": 0.198, "highest_NQR_line_MHz": 0.152}, "H6": {"Vzz_1e21_V_per_m2": 2.87, "asymmetry": 0.05, "isotope": "2H", "quadrupole_coupling_size_MHz": 0.198, "highest_NQR_line_MHz": 0.151}, "H7": {"Vzz_1e21_V_per_m2": 2.82, "asymmetry": 0.06, "isotope": "2H", "quadrupole_coupling_size_MHz": 0.195, "highest_NQR_line_MHz": 0.149}, "O": {"Vzz_1e21_V_per_m2": -14.2, "asymmetry": 0.29, "isotope": "17O", "quadrupole_coupling_size_MHz": 8.78, "highest_NQR_line_MHz": 2.59}, "N1": {"Vzz_1e21_V_per_m2": -5.09, "asymmetry": 0.9, "Vzz_axis": "at 59° to its shortest bond (to C)", "isotope": "14N", "quadrupole_coupling_size_MHz": 2.51, "highest_NQR_line_MHz": 2.45}, "N2": {"Vzz_1e21_V_per_m2": -4.75, "asymmetry": 0.68, "Vzz_axis": "at 86° to the line to its nearest atom, an H", "isotope": "14N", "quadrupole_coupling_size_MHz": 2.35, "highest_NQR_line_MHz": 2.16}, "N3": {"Vzz_1e21_V_per_m2": -9.34, "asymmetry": 0.27, "Vzz_axis": "at 58° to its shortest bond (to C)", "isotope": "14N", "quadrupole_coupling_size_MHz": 4.62, "highest_NQR_line_MHz": 3.77}, "S": {"Vzz_1e21_V_per_m2": -18.8, "asymmetry": 0.96, "isotope": "33S", "quadrupole_coupling_size_MHz": 31.5, "highest_NQR_line_MHz": 18.0}}}, "structure": {"cell": {"a": 6.599, "b": 7.873, "c": 9.298, "alpha": 70.05, "beta": 78.97, "gamma": 72.08}, "sites": [["C", "2i", 0.0086, 0.3848, 0.3276], ["C", "2i", 0.1443, 0.109, 0.8192], ["C", "2i", 0.2738, 0.0934, 0.6851], ["C", "2i", 0.2962, 0.3048, 0.1341], ["C", "2i", 0.3536, 0.3649, 0.2533], ["C", "2i", 0.3835, 0.2119, 0.8969], ["C", "2i", 0.4336, 0.2719, 0.0134], ["C", "2i", 0.4675, 0.1399, 0.658], ["C", "2i", 0.4756, 0.8011, 0.2348], ["H", "2i", -0.0057, 0.0695, 0.8463], ["H", "2i", 0.1871, 0.5217, 0.5038], ["H", "2i", 0.2229, 0.0452, 0.6054], ["H", "2i", 0.3071, 0.5939, 0.6233], ["H", "2i", 0.3266, 0.7624, 0.2522], ["H", "2i", 0.4282, 0.8683, 0.4462], ["H", "2i", 0.4085, 0.7079, 0.9949], ["O", "2i", 0.4624, 0.6322, 0.7409], ["N", "2i", 0.184, 0.4143, 0.3536], ["N", "2i", 0.1746, 0.5838, 0.588], ["N", "2i", 0.1958, 0.1675, 0.9222], ["S", "2i", 0.0312, 0.2936, 0.1731]], "relaxed_in": "r²SCAN+rVV10", "starting_structure": "a measured one from the Crystallography Open Database"}, "ground_state": {"method": "r²SCAN+rVV10", "program": "dft", "energy_above_hull_meV_per_atom": 208, "magnetic_order": "none"}, "notes_on_the_results": {"notes": ["By Löwdin's projections, N1's p orbital along the axis of Vzz holds 1.52 electrons, and the two across it 1.24 each on average; N2's p orbital along the axis of Vzz holds 1.56 electrons, and the two across it 1.31 each on average; N3's p orbital along the axis of Vzz holds 1.60 electrons, and the two across it 1.15 each on average. These counts move charge from anions to cations, so they compare only between sites with like neighbours, and to about 0.03 electron. In our tests such counts followed large changes of a gradient, but not always those of about 10%.", "Where the asymmetry is near 1, Vzz's sign and axis say little.", "The remaining notes are on the crystal's structure and ground state.", "Its volume ends 7% smaller than in the measured structure from which it began. The calculation leaves out thermal and zero-point expansion."]}, "run_times": {"this_property": ["r²SCAN+rVV10 single point with electric field gradients (42 atoms, 100 k-points): 27 s on 16 vCPUs (Intel Xeon).", "r²SCAN+rVV10 single point (42 atoms, 100 k-points): 34 s on 16 vCPUs (Intel Xeon).", "Together these used 16 vCPU-minutes."]}}